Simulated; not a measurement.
{"formula": "Zr2OsPdSb2", "space_group": "I-42d", "property": "orbital make-up of the electronic states", "method": {"name": "r²SCAN, with Löwdin's projections of the states", "program": "our DFT code", "known_error": "In our tests on 61 crystals, our DFT code and VASP agreed within 0.05 eV on a centre and 1 point on a share nine times in ten, but another choice of orbitals often changes a share by 10 to 60% of itself, and typically moves a centre by 0.1 eV, or by 0.3 for an early metal's d and 0.7 for a metal's p."}, "notes": ["Our DFT code projects the states on free atoms' orbitals, made orthogonal by Löwdin's method, and our own script averages over energy, so counts and shares are approximate.", "A shell's centre is the mean energy of the middle 80% of its filled states, over all its element's atoms, and its marks are the means around their 10% and 90% points. Its count includes its share of the bonds, so a formally empty shell has one too.", "Energies are from the valence-band top, and states are counted down to −12 eV, or −17 for Zr 4d, Sb 5s and Sb 5p. A shell may have gaps between its marks, so its centre is a mean and needn't be a level. Weight in a distant band can pull a mark far out, and the centre too.", "The shares of the highest filled and the lowest empty state are means over any states that are degenerate with them. Those within 0.3 eV can differ, since a flatter band nearby can outweigh that state.", "The rest of the states lies in shells that aren't named, such as most elements' outer s, or in no orbital, as between the atoms. Most metals' empty p shells aren't projected on, so their neighbours' counts and shares take in part of that weight.", "These states are calculated without spin–orbit coupling, which would split Os 5d and Sb 5p."], "caution": "The crystal's structure or ground state is in some doubt; see the notes after the results.", "values": {"filled_shells": {"Zr 4d": {"electrons_per_atom": 3.0, "centre_eV": -2.01, "lower_mark_eV": -5.6, "upper_mark_eV": -0.3}, "Os 5d": {"electrons_per_atom": 7.3, "centre_eV": -2.0, "lower_mark_eV": -4.1, "upper_mark_eV": -0.5}, "Pd 4d": {"electrons_per_atom": 9.2, "centre_eV": -3.9, "lower_mark_eV": -4.9, "upper_mark_eV": -2.5}, "Sb 5s": {"electrons_per_atom": 1.5, "centre_eV": -9.96, "lower_mark_eV": -10.5, "upper_mark_eV": -6.2}, "Sb 5p": {"electrons_per_atom": 3.6, "centre_eV": -3.36, "lower_mark_eV": -5.3, "upper_mark_eV": -0.7}}, "shares_within_0.3_eV_of_the_valence_band_top_percent": {"Zr 4d": 47, "Os 5d": 28, "Sb 5p": 16, "Pd 4d": 2, "the rest": 8}, "shares_within_0.3_eV_of_the_conduction_band_bottom_percent": {"Zr 4d": 58, "Sb 5p": 15, "Pd 4d": 12, "Os 5d": 10, "the rest": 5}, "shares_of_the_highest_filled_state_percent": {"Os 5d": 41, "Zr 4d": 32, "Sb 5p": 15, "Pd 4d": 3, "Sb 5s": 1, "the rest": 8}, "shares_of_the_lowest_empty_state_percent": {"Zr 4d": 57, "Pd 4d": 14, "Sb 5p": 14, "Os 5d": 10, "the rest": 4}}, "structure": {"cell": {"a": 6.352, "c": 12.684}, "sites": [["Zr", "8d", 0.2471, 0.25, 0.125], ["Os", "4a", 0, 0, 0], ["Pd", "4b", 0, 0, 0.5], ["Sb", "8d", 0.7566, 0.25, 0.125]], "relaxed_in": "r²SCAN", "starting_structure": "a calculated one from the Open Quantum Materials Database"}, "ground_state": {"method": "r²SCAN", "program": "our DFT code", "energy_above_hull_meV_per_atom": 0, "magnetic_order": "none"}, "notes_on_the_results": {"notes": ["The remaining notes are on the crystal's structure and ground state.", "Without spin–orbit coupling, a narrow gap in r²SCAN of a compound of Sb, Te, Hg or Tl can be too wide as well as too narrow."]}, "run_times": {"this_property": ["Our DFT code, r²SCAN single point with density of states (12 atoms, 5×5×5 k-mesh, 10×10×10 k-mesh for the density of states): 76 s on 16 vCPUs (Intel Xeon)."]}}